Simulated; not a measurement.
{"formula": "YPSe", "space_group": "Pnma", "property": "orbital make-up of the electronic states", "method": {"name": "r²SCAN, with Löwdin's projections of the states", "program": "our DFT code", "known_error": "In our tests on 61 crystals, our DFT code and VASP agreed within 0.05 eV on a centre and 1 point on a share nine times in ten, but another choice of orbitals often changes a share by 10 to 60% of itself, and typically moves a centre by 0.1 eV, or by 0.3 for an early metal's d and 0.7 for a metal's p."}, "notes": ["Our DFT code projects the states on free atoms' orbitals, made orthogonal by Löwdin's method, and our own script averages over energy, so counts and shares are approximate.", "A shell's centre is the mean energy of the middle 80% of its filled states, over all its element's atoms, and its marks are the means around their 10% and 90% points. Its count includes its share of the bonds, so a formally empty shell has one too.", "Energies are from the valence-band top, and states are counted down to −17 eV. A shell may have gaps between its marks, so its centre is a mean and needn't be a level. Weight in a distant band can pull a mark far out, and the centre too.", "The shares of the highest filled and the lowest empty state are means over any states that are degenerate with them. Those within 0.3 eV can differ, since a flatter band nearby can outweigh that state.", "The rest of the states lies in shells that aren't named, such as most elements' outer s, or in no orbital, as between the atoms. Most metals' empty p shells aren't projected on, so their neighbours' counts and shares take in part of that weight.", "The d shell of Y is wide enough to take in part of the neighbours' states, so its weight in the filled states can be too high.", "These states are calculated without spin–orbit coupling, which would split Se 4p."], "caution": "The crystal's structure or ground state is in some doubt; see the notes after the results.", "values": {"filled_shells": {"Y 4d": {"electrons_per_atom": 2.0, "centre_eV": null, "lower_mark_eV": null, "upper_mark_eV": -1.2}, "P 3p": {"electrons_per_atom": 3.5, "centre_eV": -3.45, "lower_mark_eV": null, "upper_mark_eV": -1.1}, "Se 4p": {"electrons_per_atom": 4.6, "centre_eV": -2.91, "lower_mark_eV": -4.8, "upper_mark_eV": -1.5}}, "shares_within_0.3_eV_of_the_valence_band_top_percent": {"P 3p": 44, "Se 4p": 32, "Y 4d": 12, "the rest": 12}, "shares_within_0.3_eV_of_the_conduction_band_bottom_percent": {"P 3p": 45, "Y 4d": 25, "Se 4p": 13, "the rest": 17}, "shares_of_the_highest_filled_state_percent": {"P 3p": 44, "Se 4p": 34, "Y 4d": 12, "the rest": 10}, "shares_of_the_lowest_empty_state_percent": {"Y 4d": 40, "P 3p": 32, "Se 4p": 16, "the rest": 11}}, "structure": {"cell": {"a": 7.205, "b": 3.76, "c": 9.387}, "sites": [["Y", "4c", 0.2176, 0.25, 0.1614], ["P", "4c", 0.0865, 0.25, 0.4629], ["Se", "4c", 0.0881, 0.25, 0.849]], "relaxed_in": "r²SCAN", "starting_structure": "a calculated one from the Alexandria database"}, "ground_state": {"method": "r²SCAN", "program": "our DFT code", "energy_above_hull_meV_per_atom": 30, "magnetic_order": "none"}, "notes_on_the_results": {"notes": ["Part of Y 4d lies far down, among the s bands, which pull its lower mark down to −11.5 eV, and can pull its centre too, which comes out at −3.64 eV, so neither is given as a value.", "Part of P 3p lies far down, among the s bands, which pull its lower mark down to −7.7 eV, so that isn't given as a value.", "The remaining notes are on the crystal's structure and ground state.", "The crystal lies 30 meV per atom above another structure of this formula, one built by analogy with a form of YPS, in space group Pnma too but with its atoms arranged differently.", "In r²SCAN, a gap as narrow as this crystal's is often half the real one, or less."]}, "run_times": {"this_property": ["Our DFT code, r²SCAN single point with density of states (12 atoms, 96 k-points, 720-point k-mesh for the density of states): 24 s on 16 vCPUs (Intel Xeon)."]}}